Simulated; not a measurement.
{"formula": "LiSr2SiO4F", "space_group": "P2_1/m", "property": "Seebeck coefficient against doping and temperature", "of": {"carriers": "electrons"}, "method": {"name": "Boltzmann equation at a constant relaxation time, on r²SCAN's bands with spin–orbit coupling", "program": "The DFT code and BoltzTraP2 26.3.1", "known_error": "In our only tests with gaps over 1 eV in r²SCAN, on three oxides and TiCoSb, whose gaps reach 2.2 eV, it fell short of all 14 measured coefficients, typically by a third."}, "notes": ["BoltzTraP2 interpolated the bands from 227 k-points that symmetry leaves distinct, and misses further points near the edges by about 1 meV.", "Each mass is that of one parabolic band with as many electrons and the same conductivity or Seebeck coefficient.", "The values without an axis are for grains of all orientations side by side. In so low a symmetry the axes are the conductivity's principal ones, which are found anew at each doping and temperature.", "While one sign of carrier conducts, the coefficient depends on how the relaxation time changes with energy, and not on its length. The second set of values has scattering in proportion to the density of states, which in doped crystals missed measurements by more, nearly always falling short, and sometimes had the wrong sign.", "The highest power factor is sought among the dopings of 10¹⁷ to 10²¹ per cm³ that give the coefficient the carriers' own sign, and leave the Fermi level within 0.5 eV of the gap.", "Doping only moves the Fermi level in the static crystal's bands, which is crude at 10²¹ per cm³. Phonon drag and polarons are left out, and whether the crystal can be so doped or so heated isn't calculated.", "The remaining notes are on the crystal's structure and ground state.", "The gap in r²SCAN is typically 20 to 30% too narrow, by our tests."], "caution": "Some of these results are doubtful; see the notes after them.", "values": {"net_doping_per_cm3": [1e+18, 1e+19, 1e+20, 1e+21], "seebeck_coefficient_microvolt_per_K": {"300 K": [-401, -210, -67, null], "600 K": [-491, -296, -122, null], "900 K": [-544, -348, -164, null]}, "seebeck_coefficient_with_scattering_by_density_of_states_microvolt_per_K": {"300 K": [-351, -167, -42, null], "600 K": [-441, -247, -83, null], "900 K": [-492, -296, -117, null]}, "seebeck_coefficient_by_axis_microvolt_per_K": {"best conducting": {"300 K": [-401, -211, -68, null], "600 K": [-492, -297, -124, null], "900 K": [-547, -350, -167, null]}, "second": {"300 K": [-400, -210, -67, null], "600 K": [-490, -295, -122, null], "900 K": [-544, -347, -164, null]}, "third": {"300 K": [-400, -210, -66, null], "600 K": [-490, -294, -121, null], "900 K": [-542, -345, -161, null]}}, "conductivity_over_relaxation_time_1e18_per_ohm_m_s": {"300 K": [0.057, 0.57, 5.4, null], "600 K": [0.055, 0.55, 5.2, null], "900 K": [0.053, 0.53, 5.1, null]}, "conductivity_over_relaxation_time_by_axis_1e18_per_ohm_m_s": {"best conducting": {"300 K": [0.062, 0.62, 5.9, null], "600 K": [0.06, 0.6, 5.8, null], "900 K": [0.059, 0.58, 5.7, null]}, "second": {"300 K": [0.056, 0.56, 5.3, null], "600 K": [0.054, 0.54, 5.2, null], "900 K": [0.052, 0.52, 5.0, null]}, "third": {"300 K": [0.052, 0.52, 4.9, null], "600 K": [0.05, 0.5, 4.7, null], "900 K": [0.048, 0.48, 4.5, null]}}, "fermi_level_above_the_conduction_band_bottom_eV": {"300 K": [-0.05, 0.01, 0.15, null], "600 K": [-0.17, -0.04, 0.14, null], "900 K": [-0.3, -0.11, 0.11, null]}, "conductivity_mass_in_electron_masses": {"300 K": [0.5, 0.5, 0.52, null], "600 K": [0.51, 0.52, 0.54, null], "900 K": [0.53, 0.54, 0.56, null]}, "seebeck_mass_in_electron_masses": {"300 K": [0.49, 0.49, 0.49, null], "600 K": [0.49, 0.49, 0.5, null], "900 K": [0.49, 0.5, 0.5, null]}, "highest_power_factor_over_relaxation_time_1e10_W_per_m_K2_s": {"300 K": 2.9, "600 K": 7.9, "900 K": 14}, "doping_at_that_power_factor_per_cm3": {"300 K": 3e+19, "600 K": 8e+19, "900 K": 1e+20}, "seebeck_coefficient_at_that_power_factor_microvolt_per_K": {"300 K": -130, "600 K": -137, "900 K": -140}, "gap_of_these_bands_eV": 5.79}, "structure": {"cell": {"a": 6.547, "b": 5.402, "c": 6.936, "beta": 112.52}, "sites": [["Li", "2e", 0.148, 0.25, 0.8813], ["Sr", "2e", 0.1601, 0.25, 0.3732], ["Sr", "2e", 0.6355, 0.25, 0.8996], ["Si", "2e", 0.6546, 0.25, 0.3347], ["O", "2e", 0.4032, 0.25, 0.1563], ["O", "2e", 0.6601, 0.25, 0.5693], ["O", "4f", 0.2233, 0.5069, 0.7115], ["F", "2a", 0, 0, 0]], "relaxed_in": "r²SCAN", "starting_structure": "a calculated one from the Materials Project"}, "ground_state": {"method": "r²SCAN", "program": "dft", "energy_above_hull_meV_per_atom": 5, "magnetic_order": "none"}, "notes_on_the_results": {"notes": ["The bands have a gap of 5.79 eV, against a gap of 5.79 eV without spin–orbit coupling.", "Within 0.3 eV of their bottom, the conduction bands have minima at Γ (one valley).", "A null Seebeck coefficient at one doping is where the Fermi level would lie over 0.5 eV beyond the gap, which wasn't calculated."]}, "run_times": {"this_property": ["r²SCAN+SOC single point with band energies, 3 runs (18 atoms, 48 k-points): from 25 s (bands at 42 k-points) to 61 s (bands at 169 k-points) on 16 vCPUs (Intel Xeon), summing to 2.0 min.", "BoltzTraP2, band interpolation and Boltzmann transport (18 atoms, 12 bands, 227 irreducible k-points): 5 s on 4 vCPUs (AMD EPYC).", "BoltzTraP2, band interpolation and search for valleys (18 atoms, 12 bands, 227 irreducible k-points): 3 s on 4 vCPUs (AMD EPYC).", "Together these used 33 vCPU-minutes."]}}